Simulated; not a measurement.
{"formula": "Cu2RuCl6", "space_group": "R-3", "property": "Mössbauer parameters", "of": {"nucleus": "99Ru"}, "method": {"name": "r²SCAN+rVV10", "program": "dft", "known_error": "In our tests its isomer shifts missed 11 measured ones by 0.06 mm/s on average, of a range of 1.9."}, "notes": ["The parameters are for atoms at rest. Velocities are for the γ ray of 89.4 keV. The coupling is eQVzz, for the excited level's tabulated quadrupole moment Q of +231 mb (Stone, IAEA, INDC(NDS)-0833, 2021).", "The hyperfine field rests on the calculated magnetic order, leaves out its orbital and dipolar parts, which can be as large, and isn't given as a value. In our tests on two oxides, with parallel spins, it was 0.9 and 2.9 times the measured one.", "The isomer shift is against Ru metal, from the density at the nucleus by a straight line that is fitted to the measured shifts of 11 sites. Four of those are complex ions, which we calculated in salts of our own choice. We haven't compared this nucleus's calculated couplings with measured ones.", "The gradients are those of the magnetic state, whose order, uneven filling of the orbitals or slight distortion can give a site a gradient or an asymmetry that the structure's symmetry forbids.", "The gradient at Ru depends on how its open d shell is filled, which spin–orbit coupling, left out here, can change. In our tests on four salts of Fe with nearly degenerate d orbitals, the splittings were mostly 1.6 to 3 times too large.", "The remaining notes are on the crystal's structure and ground state.", "r²SCAN binds monovalent Cu in halides too weakly against divalent Cu and the metal, by 0.3 to 0.5 eV for each Cu atom in our tests against measurement. So it makes the real CuCl, CuBr and CuI unstable, and halides with less Cu too stable.", "Without a U, r²SCAN+rVV10 can turn an insulating oxide or halide with moments into a metal.", "r²SCAN+rVV10 can give a metal moments that are too large, or that the real one lacks, and can choose the wrong order."], "caution": "The crystal's structure or ground state is in some doubt; see the notes after the results.", "values": {"sites": {"Ru": {"isomer_shift_mm_per_s": -0.56, "quadrupole_coupling_mm_per_s": 0.38, "Vzz_1e21_V_per_m2": 4.9, "asymmetry": 0, "Vzz_axis": "along c", "contact_hyperfine_field_T": null}}}, "structure": {"cell": {"a": 6.137, "c": 17.032}, "sites": [["Cu", "6c", 0, 0, 0.2534], ["Ru", "3a", 0, 0, 0], ["Cl", "18f", -0.0188, 0.3002, 0.9194]], "relaxed_in": "r²SCAN+rVV10", "starting_structure": "a calculated one, made by putting other elements into a structure from the Materials Project or the Crystallography Open Database and relaxing it with the learned potential PET-OMat"}, "ground_state": {"method": "r²SCAN+rVV10", "program": "dft", "energy_above_hull_meV_per_atom": 16, "magnetic_order": "ferromagnetic"}, "notes_on_the_results": {"notes": ["At Ru the calculation gives a contact hyperfine field of −19.7 T, counted as positive along the crystal's net spin moment.", "By Löwdin's projections, Ru's d orbitals hold 6.76 electrons, and dxy + dx²−y² − (dxz + dyz)/2 − dz² is +0.17, with z along the axis of Vzz. These counts move charge from anions to cations, so they compare only between sites with like neighbours, and to about 0.03 electron. A positive imbalance makes Vzz more positive, but uneven p orbitals, which aren't counted, often outweigh it.", "The remaining notes are on the crystal's structure and ground state.", "The Ru ions lie on a symmetry axis and, by a rough count from the net moment, may have their d level partly filled. Uniform strains that split it led to no clearly lower state, but no run started from a Jahn–Teller distortion that alternates from ion to ion. So r²SCAN+rVV10 could have missed a gap that needs such a distortion, or an order of the orbitals or charges.", "The ground state leaves out spin–orbit coupling, which is strong on Ru, and can change or remove the moments, and with them the order and any gap."]}, "run_times": {"this_property": ["r²SCAN+rVV10 single point with electric field gradients, 2 runs (9 atoms, spin-polarised): 71 s (2,560 k-points) and 76 s (11×11×11 k-mesh) on 16 vCPUs.", "r²SCAN+rVV10 single point (9 atoms, 8×8×8 k-mesh, spin-polarised): 29 s on 16 vCPUs (AMD EPYC).", "Together these used 47 vCPU-minutes."]}}